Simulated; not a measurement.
{"formula": "V2O5", "space_group": "P2_1/m", "property": "refractive index and optical absorption", "method": {"name": "r²SCAN+rVV10 by independent particles, moved to HSE06's gap, without excitons, local fields, phonons or spin–orbit coupling", "program": "dft", "known_error": "In our tests on 54 crystals with direct gaps over 1.2 eV, it missed the refractive index measured below the gap by 3% on average, while Abbe numbers were about a quarter too high, and absorption near the edge was often only half the measured."}, "notes": ["Local fields would lower the index and the absorption most for light polarised perpendicular to its layers. In our tests on four layered semiconductors, that index less the one within the layers was 0.2 to 0.6 too high, so a large birefringence may be half the real one, and a small one many times too small or of the wrong sign.", "The onsets share the error of HSE06's gap. In our tests on 25 oxides of early transition metals to which it gave 2 to 4 eV, HSE06 missed the measured gap, mostly an edge of absorption, by 0.4 eV on average, and was usually too wide.", "Coordinates of k are in the reciprocal axes of the conventional cell.", "The remaining notes are on the crystal's structure and ground state.", "The measured crystal that matches it was made under high pressure, and may be only metastable at normal pressure.", "A real form can lie above another if it is made at high pressure or temperature. DFT can also misrank two forms, as r²SCAN puts rutile above anatase, and hcp Co above bcc.", "The gap in r²SCAN+rVV10 is typically 20 to 30% too narrow, by our tests."], "caution": "Some of these results are doubtful; see the notes after them.", "structure": {"cell": {"a": 6.261, "b": 3.537, "c": 7.043, "beta": 90.46}, "sites": [["V", "2e", 0.1954, 0.25, 0.4002], ["V", "2e", 0.742, 0.25, 0.2181], ["O", "2e", 0.0369, 0.25, 0.1983], ["O", "2e", 0.261, 0.25, 0.6958], ["O", "2e", 0.4397, 0.25, 0.3242], ["O", "2e", 0.6765, 0.25, 0.0038], ["O", "2e", 0.8542, 0.25, 0.5325]], "relaxed_in": "r²SCAN+rVV10", "starting_structure": "a measured one from the Crystallography Open Database"}, "values": {"refractive_index_at_long_wavelengths": 2.46, "electronic_permittivity": 6.06, "refractive_index_at_589_nm": 2.62, "refractive_index_at_589_nm_by_polarisation": {"at 25° from c": 2.42, "along b": 2.69, "at 25° from a": 2.73}, "birefringence_at_long_wavelengths": 0.26, "birefringence_at_589_nm": 0.316, "abbe_number": 12, "onset_of_direct_absorption_at_1_per_μm_eV": 3.21, "onset_above_band_gap_eV": 0.32, "onset_of_direct_absorption_at_10_per_μm_eV": 3.36, "direct_absorption_at_589_nm_per_μm": 0, "efficiency_of_an_ideal_solar_cell_0.5_μm_thick_by_direct_absorption_percent": 2.4}, "measured": ["Measured on V2O5 (Pmmn): electronic permittivity 4.", "Measured on V2O5 (Pmmn): refractive index 2.42."], "ground_state": {"method": "r²SCAN+rVV10", "program": "dft", "energy_above_hull_meV_per_atom": 16, "magnetic_order": "none"}, "notes_on_the_results": {"notes": ["Every transition is moved up by 1.11 eV, which makes the least direct gap 3.21 eV, as in HSE06. The band gap in HSE06 is 2.89 eV, and without phonons nothing is absorbed between the two.", "The transition across r²SCAN+rVV10's least direct gap, at a point near k = (0.1, 0, 0.21), is weak: its Kane energy 2|p|²/m is 0.51 eV, as a mean over polarisations. No transition at that point up to 3.0 eV higher has a mean Kane energy of 1 eV.", "Some polarisation reaches 1 per μm at 3.21 eV, and at 3.59 eV all of them do, a spread of 0.38 eV.", "Up to 10 eV, the mean ε₂, smoothed, has peaks of 9.2 at 5.1 eV and 6.7 at 7.6 eV.", "Sunlight (AM1.5G) offers 2.5 mA/cm² above the band gap of 2.89 eV, of which a film 500 nm thick on a mirror, with no reflection at its front, absorbs 1.0. With only the radiative loss of a perfect absorber with that gap, a film's efficiency would be 2.4%. That counts only direct absorption. With so indirect a gap a real film also absorbs with a phonon's help, as silicon does, and could be far more efficient.", "The remaining notes are on the crystal's structure and ground state.", "The crystal lies 16 meV per atom above another structure of this formula, one from our own calculations in space group P4/n."]}, "run_times": {"this_property": ["HSE06 single point with band energies (14 atoms, 72 k-points, bands at 6 k-points): 69 s on 16 vCPUs (AMD EPYC).", "r²SCAN+rVV10 single point with independent-particle optics, 2 runs (14 atoms, 96 k-points): 19 s (1 k-point for the optics, 40 empty bands) and 12 min (57 empty bands) on 4 vCPUs.", "Together these used 66 vCPU-minutes."]}}